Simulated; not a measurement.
{"series": "Added H atoms in amorphous InGaZnO₄ of low density (5.53 g/cm³)", "what_changes": "the site", "about": "These values are gathered from the members' own records, and the series may have further members that aren't given here. A pair of members is compared in the methods that have both. The methods disagree on it if two put it in opposite orders, each by more than any stated margin, and it's otherwise too close to tell if one is within that margin. Signs are counted likewise. A percentage is null where the mean size is within the margin. Agreement between methods doesn't show that they're right.", "quantities": [{"quantity": "the level (+1/−1) from the conduction edge, in eV", "methods_and_checks": ["Plane-wave PAW DFT, in periodic amorphous cells of about 72 metal atoms that a learned potential quenched and r²SCAN relaxed. r²SCAN found the structures, and the hybrids are single points there. DD-PBE0 has 1/ε∞ of exact exchange, and HISS is a double range-separated hybrid. \"HSE06, relaxed\" is no single point, but has each structure converged again in HSE06. At each charge DFT relaxed starting structures about the site, and for a full shell that stayed there a learned potential proposed more. The lowest form at the site was taken, which needn't be the lowest in the cell. Where hops were searched, it then settled, step by step, into any lower minimum that it reaches with its electrons kept, either over less than 0.2 eV or, if that minimum is no hop away, by a way no higher than its lowest hop. Values are for the settled form unless they say otherwise. H was searched throughout one sphere, of radius 3.5 Å about an O, so its forms lie at different places. At +1 it's a hydroxyl. At −1 it was searched as H⁻ on metal, and separately as a hydroxyl beside two electrons that metals trap within 4.2 Å of the H, and a level takes the lower of those in each method unless it says otherwise. That second search mostly began by drawing two metals together as the O between them made way. It had no learned potential, hops or settling, so how fast its form arises is unknown, and charge 0 wasn't started from it. A formation energy has the Fermi level at the conduction edge, counts O from ½O₂ and H from ½H₂ at rest, and has Kumagai and Oba's correction for a charge's images. A level (q/q′) is the Fermi level at which those charges tie. Levels are counted from the same method's conduction edge in the perfect cell, with its atoms at rest, so a negative one is in the gap and a positive one in the band. A site that has no such form, as one that traps nothing, has no value. From each method's conduction edge, 29 levels lay on average 0.57 eV higher in r²SCAN than in the RPA with G₀W₀'s edge, and 0.40 higher in HSE06 (19 and 14% of G₀W₀'s gap). DD-PBE0's and HISS's differed from the RPA's by 2 and 5% of it (root mean squares), though their gaps are 17% wider. In a larger sample r²SCAN's offset from the RPA was about 60% greater in Ga₂O₃ than in In-rich films, and HSE06's 35% (from seven and eight levels), so both probably understate a fall in levels with Ga. Shallow forms may ionise in a larger cell, and are commonest in films with little Ga. We found no measured thermodynamic level or formation energy of this defect in an amorphous film, so those and their trends with composition are unchecked. r²SCAN and HSE06 make H a shallow donor in crystalline ZnO, In₂O₃ and β-Ga₂O₃, as H or muonium is observed to be, while DD-PBE0 and HISS put its (+1/−1) level 0.3 eV under β-Ga₂O₃'s conduction edge. In dense amorphous InGaZnO₄ each method makes the lowest H⁺ stabler than the lowest H⁻ up to the conduction edge, in all eight cells, and in HSE06 no neutral atom was stable at any of 58 sites, as measured carriers and muons imply. A hydroxyl beside two trapped electrons, which was searched after that check, is stabler than the cell's lowest H⁺ at the edge in one of them in DD-PBE0 and HISS, and in none in r²SCAN or HSE06. With no bar set, H⁻'s filled level there (at the 50 or so sites where it stood out from the valence band) was on average 27% shallower in HSE06 than a measured state that grows with H but may be OH's, and 3 to 6% deeper in HISS and DD-PBE0. Five of hydrogen's harmonic wavenumbers in crystalline ZnO and In₂O₃ were 5.3% from measured ones in r²SCAN (root mean square, with the stretches' anharmonicity taken out), which just misses our bar of 5%. HSE06's gap of amorphous InGaZnO₄ is 21% under measured ones, and DD-PBE0's and HISS's are 8 to 9% over."], "members": [{"member": "cell 1, site 110", "note": "Its trapped form is shallow in r²SCAN.", "r²SCAN": 0.73, "HSE06": 0.49, "DD-PBE0": 0.04, "HISS": 0.2, "HSE06, relaxed": 0.44}, {"member": "cell 1, site 111", "r²SCAN": 0.7, "HSE06": 0.47, "DD-PBE0": 0.03, "HISS": 0.19, "HSE06, relaxed": 0.43}, {"member": "cell 1, site 145", "r²SCAN": 0.37, "HSE06": 0.1, "DD-PBE0": -0.37, "HISS": -0.3}, {"member": "cell 1, site 158", "r²SCAN": 0.89, "HSE06": 0.7, "HISS": 0.43, "HSE06, relaxed": 0.68}, {"member": "cell 2, site 116", "r²SCAN": 0.79, "HSE06": 0.56, "DD-PBE0": 0.13, "HISS": 0.32, "HSE06, relaxed": 0.52}, {"member": "cell 2, site 153", "note": "Its trapped form is shallow in r²SCAN.", "r²SCAN": 0.86, "HSE06": 0.7, "HISS": 0.37, "HSE06, relaxed": 0.66}, {"member": "cell 2, site 166", "r²SCAN": 0.98, "HSE06": 0.78, "DD-PBE0": 0.33, "HSE06, relaxed": 0.74}, {"member": "cell 2, site 81", "note": "Its trapped form is shallow in r²SCAN.", "r²SCAN": 0.7, "HSE06": 0.56, "DD-PBE0": 0.15, "HISS": 0.37, "HSE06, relaxed": 0.52}, {"member": "cell 3, site 116", "note": "Its trapped form is shallow in r²SCAN.", "r²SCAN": 0.76, "HSE06": 0.59, "DD-PBE0": 0.18, "HISS": 0.42, "HSE06, relaxed": 0.56}, {"member": "cell 3, site 129", "note": "Its trapped form is shallow in r²SCAN.", "HSE06": 0.35, "DD-PBE0": -0.08, "HISS": 0.09, "HSE06, relaxed": 0.32}, {"member": "cell 3, site 84", "r²SCAN": 0.49, "DD-PBE0": -0.16, "HISS": 0.01, "HSE06, relaxed": 0.23}, {"member": "cell 3, site 93", "note": "Its trapped form is shallow in r²SCAN.", "r²SCAN": 0.79, "DD-PBE0": 0.1, "HISS": 0.24, "HSE06, relaxed": 0.5}, {"member": "cell 4, site 114", "r²SCAN": 0.67, "HSE06": 0.45, "DD-PBE0": -0.02, "HISS": 0.1}, {"member": "cell 4, site 130", "note": "Its trapped form is shallow in r²SCAN.", "r²SCAN": 0.84, "HSE06": 0.62, "DD-PBE0": 0.21, "HISS": 0.5, "HSE06, relaxed": 0.59}, {"member": "cell 4, site 141", "note": "Its trapped form is shallow in r²SCAN.", "r²SCAN": 0.87, "HSE06": 0.61, "DD-PBE0": 0.14, "HISS": 0.24, "HSE06, relaxed": 0.58}, {"member": "cell 4, site 86", "r²SCAN": 0.53, "HSE06": 0.36, "DD-PBE0": -0.05, "HISS": 0.22, "HSE06, relaxed": 0.32}, {"member": "cell 5, site 101", "r²SCAN": 0.56, "DD-PBE0": 0.02, "HISS": 0.16, "HSE06, relaxed": 0.4}, {"member": "cell 5, site 152", "note": "Its trapped form is shallow in r²SCAN.", "r²SCAN": 0.7, "HSE06": 0.52, "DD-PBE0": 0.1, "HISS": 0.33, "HSE06, relaxed": 0.48}, {"member": "cell 5, site 166", "r²SCAN": 0.58, "HSE06": 0.4, "DD-PBE0": -0.04, "HISS": 0.15, "HSE06, relaxed": 0.36}, {"member": "cell 5, site 99", "r²SCAN": 0.71, "HSE06": 0.52, "DD-PBE0": 0.09, "HSE06, relaxed": 0.48}, {"member": "cell 6, site 106", "HSE06": 0.31, "DD-PBE0": -0.13, "HISS": 0.08}, {"member": "cell 6, site 156", "r²SCAN": 0.67, "HSE06": 0.52, "DD-PBE0": 0.11, "HISS": 0.37, "HSE06, relaxed": 0.48}, {"member": "cell 6, site 164", "r²SCAN": 0.58, "HSE06": 0.42, "DD-PBE0": -0.03, "HISS": 0.17, "HSE06, relaxed": 0.39}, {"member": "cell 6, site 78", "r²SCAN": 0.47, "HSE06": 0.32, "DD-PBE0": -0.08, "HISS": 0.24}, {"member": "cell 7, site 120", "note": "Its trapped form is shallow in r²SCAN.", "HSE06": 0.38, "DD-PBE0": -0.05, "HISS": 0.13, "HSE06, relaxed": 0.33}, {"member": "cell 7, site 136", "r²SCAN": 0.39, "HSE06": 0.19, "DD-PBE0": -0.25, "HISS": -0.12, "HSE06, relaxed": 0.15}, {"member": "cell 7, site 147", "note": "Its trapped form is shallow in r²SCAN.", "r²SCAN": 0.82, "HSE06": 0.63, "DD-PBE0": 0.22, "HISS": 0.42}, {"member": "cell 7, site 152", "HSE06": 0.53, "DD-PBE0": 0.12, "HISS": 0.33, "HSE06, relaxed": 0.48}, {"member": "cell 8, site 127", "r²SCAN": 0.6, "HSE06": 0.34, "DD-PBE0": -0.1, "HISS": 0.1}, {"member": "cell 8, site 142", "r²SCAN": 0.69, "HSE06": 0.49, "DD-PBE0": 0.08, "HISS": 0.3, "HSE06, relaxed": 0.45}, {"member": "cell 8, site 85", "HSE06": 0.32, "DD-PBE0": -0.14, "HISS": 0.0, "HSE06, relaxed": 0.29}, {"member": "cell 8, site 88", "r²SCAN": 0.16, "HSE06": -0.08, "DD-PBE0": -0.54, "HSE06, relaxed": -0.1}]}, {"quantity": "the level (+1/−1) from the conduction edge once each charge has made the most downhill of its lowest few hops, if any, in eV", "methods_and_checks": ["Plane-wave PAW DFT, in periodic amorphous cells of about 72 metal atoms that a learned potential quenched and r²SCAN relaxed. r²SCAN found the structures, and the hybrids are single points there. DD-PBE0 has 1/ε∞ of exact exchange, and HISS is a double range-separated hybrid. \"HSE06, relaxed\" is no single point, but has each structure converged again in HSE06. At each charge DFT relaxed starting structures about the site, and for a full shell that stayed there a learned potential proposed more. The lowest form at the site was taken, which needn't be the lowest in the cell. Where hops were searched, it then settled, step by step, into any lower minimum that it reaches with its electrons kept, either over less than 0.2 eV or, if that minimum is no hop away, by a way no higher than its lowest hop. Values are for the settled form unless they say otherwise. H was searched throughout one sphere, of radius 3.5 Å about an O, so its forms lie at different places. At +1 it's a hydroxyl. At −1 it was searched as H⁻ on metal, and separately as a hydroxyl beside two electrons that metals trap within 4.2 Å of the H, and a level takes the lower of those in each method unless it says otherwise. That second search mostly began by drawing two metals together as the O between them made way. It had no learned potential, hops or settling, so how fast its form arises is unknown, and charge 0 wasn't started from it. A formation energy has the Fermi level at the conduction edge, counts O from ½O₂ and H from ½H₂ at rest, and has Kumagai and Oba's correction for a charge's images. A level (q/q′) is the Fermi level at which those charges tie. Levels are counted from the same method's conduction edge in the perfect cell, with its atoms at rest, so a negative one is in the gap and a positive one in the band. A site that has no such form, as one that traps nothing, has no value. From each method's conduction edge, 29 levels lay on average 0.57 eV higher in r²SCAN than in the RPA with G₀W₀'s edge, and 0.40 higher in HSE06 (19 and 14% of G₀W₀'s gap). DD-PBE0's and HISS's differed from the RPA's by 2 and 5% of it (root mean squares), though their gaps are 17% wider. In a larger sample r²SCAN's offset from the RPA was about 60% greater in Ga₂O₃ than in In-rich films, and HSE06's 35% (from seven and eight levels), so both probably understate a fall in levels with Ga. Shallow forms may ionise in a larger cell, and are commonest in films with little Ga. We found no measured thermodynamic level or formation energy of this defect in an amorphous film, so those and their trends with composition are unchecked. r²SCAN and HSE06 make H a shallow donor in crystalline ZnO, In₂O₃ and β-Ga₂O₃, as H or muonium is observed to be, while DD-PBE0 and HISS put its (+1/−1) level 0.3 eV under β-Ga₂O₃'s conduction edge. In dense amorphous InGaZnO₄ each method makes the lowest H⁺ stabler than the lowest H⁻ up to the conduction edge, in all eight cells, and in HSE06 no neutral atom was stable at any of 58 sites, as measured carriers and muons imply. A hydroxyl beside two trapped electrons, which was searched after that check, is stabler than the cell's lowest H⁺ at the edge in one of them in DD-PBE0 and HISS, and in none in r²SCAN or HSE06. With no bar set, H⁻'s filled level there (at the 50 or so sites where it stood out from the valence band) was on average 27% shallower in HSE06 than a measured state that grows with H but may be OH's, and 3 to 6% deeper in HISS and DD-PBE0. Five of hydrogen's harmonic wavenumbers in crystalline ZnO and In₂O₃ were 5.3% from measured ones in r²SCAN (root mean square, with the stretches' anharmonicity taken out), which just misses our bar of 5%. HSE06's gap of amorphous InGaZnO₄ is 21% under measured ones, and DD-PBE0's and HISS's are 8 to 9% over."], "members": [{"member": "cell 1, site 110", "note": "Its trapped form is shallow in r²SCAN.", "r²SCAN": 0.73, "HSE06": 0.49, "DD-PBE0": 0.04, "HISS": 0.2, "HSE06, relaxed": 0.44}, {"member": "cell 1, site 111", "r²SCAN": 0.7, "HSE06": 0.47, "DD-PBE0": 0.03, "HISS": 0.19, "HSE06, relaxed": 0.43}, {"member": "cell 1, site 145", "r²SCAN": 0.37, "HSE06": 0.1, "DD-PBE0": -0.37, "HISS": -0.3}, {"member": "cell 1, site 158", "r²SCAN": 0.89, "HSE06": 0.7, "HISS": 0.43, "HSE06, relaxed": 0.68}, {"member": "cell 2, site 116", "r²SCAN": 0.79, "HSE06": 0.56, "DD-PBE0": 0.13, "HISS": 0.32, "HSE06, relaxed": 0.52}, {"member": "cell 2, site 153", "note": "Its trapped form is shallow in r²SCAN.", "r²SCAN": 0.86, "HSE06": 0.7, "HISS": 0.37, "HSE06, relaxed": 0.66}, {"member": "cell 2, site 166", "r²SCAN": 0.98, "HSE06": 0.78, "DD-PBE0": 0.33, "HSE06, relaxed": 0.74}, {"member": "cell 2, site 81", "note": "Its trapped form is shallow in r²SCAN.", "r²SCAN": 0.7, "HSE06": 0.56, "DD-PBE0": 0.15, "HISS": 0.31, "HSE06, relaxed": 0.52}, {"member": "cell 3, site 116", "note": "Its trapped form is shallow in r²SCAN.", "r²SCAN": 0.76, "HSE06": 0.59, "DD-PBE0": 0.18, "HISS": 0.42, "HSE06, relaxed": 0.56}, {"member": "cell 3, site 129", "note": "Its trapped form is shallow in r²SCAN.", "HSE06": 0.35, "DD-PBE0": -0.08, "HISS": 0.09, "HSE06, relaxed": 0.32}, {"member": "cell 3, site 84", "r²SCAN": 0.49, "DD-PBE0": -0.16, "HISS": 0.01, "HSE06, relaxed": 0.23}, {"member": "cell 3, site 93", "note": "Its trapped form is shallow in r²SCAN.", "r²SCAN": 0.79, "DD-PBE0": 0.1, "HISS": 0.24, "HSE06, relaxed": 0.5}, {"member": "cell 4, site 114", "r²SCAN": 0.67, "HSE06": 0.45, "DD-PBE0": -0.02, "HISS": 0.1}, {"member": "cell 4, site 130", "note": "Its trapped form is shallow in r²SCAN.", "r²SCAN": 0.84, "HSE06": 0.62, "DD-PBE0": 0.21, "HISS": 0.5, "HSE06, relaxed": 0.59}, {"member": "cell 4, site 141", "note": "Its trapped form is shallow in r²SCAN.", "r²SCAN": 0.87, "HSE06": 0.61, "DD-PBE0": 0.14, "HISS": 0.24, "HSE06, relaxed": 0.58}, {"member": "cell 4, site 86", "r²SCAN": 0.53, "HSE06": 0.36, "DD-PBE0": -0.05, "HISS": 0.22, "HSE06, relaxed": 0.32}, {"member": "cell 5, site 101", "r²SCAN": 0.63, "HSE06": 0.54, "DD-PBE0": 0.12, "HISS": 0.3}, {"member": "cell 5, site 152", "note": "Its trapped form is shallow in r²SCAN.", "r²SCAN": 0.7, "HSE06": 0.52, "DD-PBE0": 0.1, "HISS": 0.33, "HSE06, relaxed": 0.48}, {"member": "cell 5, site 166", "r²SCAN": 0.58, "HSE06": 0.4, "DD-PBE0": -0.04, "HISS": 0.15, "HSE06, relaxed": 0.36}, {"member": "cell 5, site 99", "r²SCAN": 0.71, "HSE06": 0.52, "DD-PBE0": 0.09, "HSE06, relaxed": 0.48}, {"member": "cell 6, site 106", "HSE06": 0.31, "DD-PBE0": -0.13, "HISS": 0.08}, {"member": "cell 6, site 156", "r²SCAN": 0.67, "HSE06": 0.52, "DD-PBE0": 0.11, "HISS": 0.37, "HSE06, relaxed": 0.48}, {"member": "cell 6, site 164", "r²SCAN": 0.58, "HSE06": 0.42, "DD-PBE0": -0.03, "HISS": 0.17, "HSE06, relaxed": 0.39}, {"member": "cell 6, site 78", "r²SCAN": 0.47, "HSE06": 0.32, "DD-PBE0": -0.08, "HISS": 0.24}, {"member": "cell 7, site 120", "note": "Its trapped form is shallow in r²SCAN.", "r²SCAN": 0.69, "HSE06": 0.52, "DD-PBE0": 0.09, "HISS": 0.3, "HSE06, relaxed": 0.48}, {"member": "cell 7, site 136", "r²SCAN": 0.54, "HSE06": 0.33, "DD-PBE0": -0.11, "HISS": 0.01, "HSE06, relaxed": 0.29}, {"member": "cell 7, site 147", "note": "Its trapped form is shallow in r²SCAN.", "r²SCAN": 0.82, "HSE06": 0.63, "DD-PBE0": 0.22, "HISS": 0.42}, {"member": "cell 7, site 152", "r²SCAN": 0.88, "HSE06": 0.79, "DD-PBE0": 0.38, "HISS": 0.62, "HSE06, relaxed": 0.74}, {"member": "cell 8, site 127", "r²SCAN": 0.6, "HSE06": 0.34, "DD-PBE0": -0.1, "HISS": 0.1}, {"member": "cell 8, site 142", "r²SCAN": 0.69, "HSE06": 0.49, "DD-PBE0": 0.08, "HISS": 0.3, "HSE06, relaxed": 0.45}, {"member": "cell 8, site 85", "HSE06": 0.32, "DD-PBE0": -0.14, "HISS": 0.0, "HSE06, relaxed": 0.29}, {"member": "cell 8, site 88", "r²SCAN": 0.16, "HSE06": -0.08, "DD-PBE0": -0.54, "HSE06, relaxed": -0.1}]}, {"quantity": "the formation energy at charge +1, in eV"}, {"quantity": "the formation energy at charge −1, in eV"}, {"quantity": "the level (+1/−1) from the conduction edge with H⁻ alone at −1, in eV", "methods_and_checks": ["Plane-wave PAW DFT, in periodic amorphous cells of about 72 metal atoms that a learned potential quenched and r²SCAN relaxed. r²SCAN found the structures, and the hybrids are single points there. DD-PBE0 has 1/ε∞ of exact exchange, and HISS is a double range-separated hybrid. \"HSE06, relaxed\" is no single point, but has each structure converged again in HSE06. At each charge DFT relaxed starting structures about the site, and for a full shell that stayed there a learned potential proposed more. The lowest form at the site was taken, which needn't be the lowest in the cell. Where hops were searched, it then settled, step by step, into any lower minimum that it reaches with its electrons kept, either over less than 0.2 eV or, if that minimum is no hop away, by a way no higher than its lowest hop. Values are for the settled form unless they say otherwise. H was searched throughout one sphere, of radius 3.5 Å about an O, so its forms lie at different places. At +1 it's a hydroxyl. At −1 it was searched as H⁻ on metal, and separately as a hydroxyl beside two electrons that metals trap within 4.2 Å of the H, and a level takes the lower of those in each method unless it says otherwise. That second search mostly began by drawing two metals together as the O between them made way. It had no learned potential, hops or settling, so how fast its form arises is unknown, and charge 0 wasn't started from it. A formation energy has the Fermi level at the conduction edge, counts O from ½O₂ and H from ½H₂ at rest, and has Kumagai and Oba's correction for a charge's images. A level (q/q′) is the Fermi level at which those charges tie. Levels are counted from the same method's conduction edge in the perfect cell, with its atoms at rest, so a negative one is in the gap and a positive one in the band. A site that has no such form, as one that traps nothing, has no value. From each method's conduction edge, 29 levels lay on average 0.57 eV higher in r²SCAN than in the RPA with G₀W₀'s edge, and 0.40 higher in HSE06 (19 and 14% of G₀W₀'s gap). DD-PBE0's and HISS's differed from the RPA's by 2 and 5% of it (root mean squares), though their gaps are 17% wider. In a larger sample r²SCAN's offset from the RPA was about 60% greater in Ga₂O₃ than in In-rich films, and HSE06's 35% (from seven and eight levels), so both probably understate a fall in levels with Ga. Shallow forms may ionise in a larger cell, and are commonest in films with little Ga. We found no measured thermodynamic level or formation energy of this defect in an amorphous film, so those and their trends with composition are unchecked. r²SCAN and HSE06 make H a shallow donor in crystalline ZnO, In₂O₃ and β-Ga₂O₃, as H or muonium is observed to be, while DD-PBE0 and HISS put its (+1/−1) level 0.3 eV under β-Ga₂O₃'s conduction edge. In dense amorphous InGaZnO₄ each method makes the lowest H⁺ stabler than the lowest H⁻ up to the conduction edge, in all eight cells, and in HSE06 no neutral atom was stable at any of 58 sites, as measured carriers and muons imply. A hydroxyl beside two trapped electrons, which was searched after that check, is stabler than the cell's lowest H⁺ at the edge in one of them in DD-PBE0 and HISS, and in none in r²SCAN or HSE06. With no bar set, H⁻'s filled level there (at the 50 or so sites where it stood out from the valence band) was on average 27% shallower in HSE06 than a measured state that grows with H but may be OH's, and 3 to 6% deeper in HISS and DD-PBE0. Five of hydrogen's harmonic wavenumbers in crystalline ZnO and In₂O₃ were 5.3% from measured ones in r²SCAN (root mean square, with the stretches' anharmonicity taken out), which just misses our bar of 5%. HSE06's gap of amorphous InGaZnO₄ is 21% under measured ones, and DD-PBE0's and HISS's are 8 to 9% over."], "members": [{"member": "cell 1, site 110", "r²SCAN": 0.85, "HSE06": 0.68, "DD-PBE0": 0.21, "HISS": 0.33}, {"member": "cell 1, site 111", "r²SCAN": 1.07, "HSE06": 0.89, "DD-PBE0": 0.44, "HISS": 0.6, "HSE06, relaxed": 0.86}, {"member": "cell 1, site 145", "HSE06": 0.42, "DD-PBE0": -0.07, "HISS": -0.05, "HSE06, relaxed": 0.38}, {"member": "cell 1, site 158", "r²SCAN": 0.89, "HSE06": 0.73, "DD-PBE0": 0.29, "HISS": 0.43, "HSE06, relaxed": 0.72}, {"member": "cell 2, site 116", "r²SCAN": 1.01, "HSE06": 0.86, "DD-PBE0": 0.42, "HSE06, relaxed": 0.83}, {"member": "cell 2, site 153", "r²SCAN": 0.96, "HSE06": 0.79, "DD-PBE0": 0.34, "HSE06, relaxed": 0.76}, {"member": "cell 2, site 166", "r²SCAN": 1.07, "HSE06": 0.9, "DD-PBE0": 0.43, "HISS": 0.51, "HSE06, relaxed": 0.86}, {"member": "cell 2, site 81", "r²SCAN": 1.05, "HSE06": 0.88, "DD-PBE0": 0.42, "HISS": 0.56, "HSE06, relaxed": 0.85}, {"member": "cell 3, site 116", "r²SCAN": 0.87, "HSE06": 0.73, "DD-PBE0": 0.31, "HISS": 0.47, "HSE06, relaxed": 0.7}, {"member": "cell 3, site 129", "r²SCAN": 0.71, "HSE06": 0.48, "DD-PBE0": 0.02, "HISS": 0.14}, {"member": "cell 3, site 84", "r²SCAN": 0.73, "HSE06": 0.56, "DD-PBE0": 0.11, "HISS": 0.21, "HSE06, relaxed": 0.51}, {"member": "cell 3, site 93", "r²SCAN": 1.07, "HSE06": 0.88, "HISS": 0.47, "HSE06, relaxed": 0.84}, {"member": "cell 4, site 114", "r²SCAN": 0.96, "HSE06": 0.8, "DD-PBE0": 0.33, "HISS": 0.45}, {"member": "cell 4, site 130", "r²SCAN": 1.17, "HSE06": 1.01, "DD-PBE0": 0.56, "HISS": 0.71, "HSE06, relaxed": 0.97}, {"member": "cell 4, site 141", "r²SCAN": 0.87, "HSE06": 0.67, "DD-PBE0": 0.19, "HISS": 0.24, "HSE06, relaxed": 0.63}, {"member": "cell 4, site 86", "r²SCAN": 0.77, "HSE06": 0.59, "DD-PBE0": 0.12, "HISS": 0.22}, {"member": "cell 5, site 101", "r²SCAN": 0.56, "DD-PBE0": 0.02, "HISS": 0.16, "HSE06, relaxed": 0.43}, {"member": "cell 5, site 152", "r²SCAN": 0.98, "HSE06": 0.79, "DD-PBE0": 0.32, "HISS": 0.45, "HSE06, relaxed": 0.75}, {"member": "cell 5, site 166", "r²SCAN": 0.78, "HSE06": 0.61, "DD-PBE0": 0.15, "HISS": 0.28}, {"member": "cell 5, site 99", "r²SCAN": 1.07, "HSE06": 0.96, "DD-PBE0": 0.54, "HISS": 0.75, "HSE06, relaxed": 0.92}, {"member": "cell 6, site 106", "r²SCAN": 0.87, "HSE06": 0.7, "DD-PBE0": 0.23, "HISS": 0.34, "HSE06, relaxed": 0.67}, {"member": "cell 6, site 156", "r²SCAN": 0.9, "HSE06": 0.76, "DD-PBE0": 0.33, "HISS": 0.54, "HSE06, relaxed": 0.73}, {"member": "cell 6, site 164", "r²SCAN": 1.0, "DD-PBE0": 0.34, "HSE06, relaxed": 0.78}, {"member": "cell 6, site 78", "r²SCAN": 1.02, "HSE06": 0.8, "DD-PBE0": 0.33, "HISS": 0.4, "HSE06, relaxed": 0.77}, {"member": "cell 7, site 120", "r²SCAN": 0.98, "HSE06": 0.82, "DD-PBE0": 0.37, "HISS": 0.5, "HSE06, relaxed": 0.77}, {"member": "cell 7, site 136", "r²SCAN": 0.44, "HSE06": 0.24, "DD-PBE0": -0.22, "HISS": -0.12, "HSE06, relaxed": 0.21}, {"member": "cell 7, site 147", "r²SCAN": 1.05, "HSE06": 0.88, "DD-PBE0": 0.43, "HSE06, relaxed": 0.84}, {"member": "cell 7, site 152", "r²SCAN": 0.82, "HSE06": 0.71, "DD-PBE0": 0.28, "HSE06, relaxed": 0.67}, {"member": "cell 8, site 127", "r²SCAN": 0.79, "DD-PBE0": 0.09, "HISS": 0.18, "HSE06, relaxed": 0.53}, {"member": "cell 8, site 142", "r²SCAN": 1.07, "HSE06": 0.94, "DD-PBE0": 0.5, "HISS": 0.66}, {"member": "cell 8, site 85", "r²SCAN": 0.99, "HSE06": 0.8, "DD-PBE0": 0.32, "HISS": 0.4, "HSE06, relaxed": 0.78}, {"member": "cell 8, site 88", "r²SCAN": 0.52, "HSE06": 0.31, "DD-PBE0": -0.16, "HISS": -0.07, "HSE06, relaxed": 0.28}]}, {"quantity": "the formation energy at charge −1 with H⁻ alone, in eV"}, {"quantity": "the energy at charge −1 of the hydroxyl beside trapped electrons, over H⁻'s, in eV"}, {"quantity": "the barrier of the lowest hop found at charge +1 (the proton moves to another O), in eV", "methods_and_checks": ["Plane-wave PAW DFT, in periodic amorphous cells of about 72 metal atoms that a learned potential quenched and r²SCAN relaxed. r²SCAN found the structures, and the hybrids are single points there. DD-PBE0 has 1/ε∞ of exact exchange, and HISS is a double range-separated hybrid. \"HSE06, relaxed\" is no single point, but has each structure converged again in HSE06. At each charge DFT relaxed starting structures about the site, and for a full shell that stayed there a learned potential proposed more. The lowest form at the site was taken, which needn't be the lowest in the cell. Where hops were searched, it then settled, step by step, into any lower minimum that it reaches with its electrons kept, either over less than 0.2 eV or, if that minimum is no hop away, by a way no higher than its lowest hop. Values are for the settled form unless they say otherwise. H was searched throughout one sphere, of radius 3.5 Å about an O, so its forms lie at different places. At +1 it's a hydroxyl. At −1 it was searched as H⁻ on metal, and separately as a hydroxyl beside two electrons that metals trap within 4.2 Å of the H, and a level takes the lower of those in each method unless it says otherwise. That second search mostly began by drawing two metals together as the O between them made way. It had no learned potential, hops or settling, so how fast its form arises is unknown, and charge 0 wasn't started from it. A hop moves an O or H by over 1.5 Å to another site, or changes what an H is bonded to. It keeps any trapped electrons at every minimum and saddle on its way, and in r²SCAN has a barrier back of at least 0.15 eV. Its barrier is r²SCAN's highest saddle over the start, with no zero-point energy or correction for images. Where it has several, those within 0.1 eV of that one were tested too, and some lower ones, as where its prefactor is large. Its rate adds the waiting time over any of them that lengthens the wait by a quarter or more in some method. An untested one may still be the slowest. A rate is along that one way, and counts no time in any minimum but the start. A hop's end may fall further. A single hop may be undone, so these aren't the activation energies of diffusion. A hop is a site's lowest of its sort in r²SCAN, even where the defect would sooner ionise. A site has no value where none of that sort was converged, and may have none where its search suggests a lower one, so those that have one needn't be typical. Nor has it one in a method in which the hop is shallow, with a filled level at its start or a counted saddle over the conduction edge or within 0.3 eV of it. Against the RPA at the same structures, 36 barriers of defects with H were on average 12% lower in r²SCAN, and 7 to 8% in HSE06 and DD-PBE0, while HISS's scattered by 12%. For 24 of bare vacancies, the root mean square difference was 5% in HSE06 and DD-PBE0, 10% in r²SCAN and 14% in HISS. Converged again in cells eight times as large, in r²SCAN at the lower cutoff, 61 barriers moved by 0.10 eV (root mean square; 12% of their mean), and most where the defect rearranges the film widely. Nine more had saddles whose filled level lay over r²SCAN's conduction edge or within 0.3 eV of it, and at least four of those ionised. Even with their electrons kept at the defect, the nine fell by 25% on average (17% in HSE06 at those structures), and two by over 75%. We found no measurement of single hops in a film, or of H⁻'s, so only H⁺'s long-range diffusion was tested. For H⁺ in crystalline In₂O₃, HSE06's diffusivity at 450 °C was 6 times the measured one, within our bar of 30 times, but its activation energy was 44% (0.21 eV) too high, which misses our bar of 25%. In amorphous InGaZnO₄, HSE06's diffusivity (a geometric mean of eight cells) was off from four measured ones by a factor of 12 (from the logarithms' root mean square), within the bar of 30, being about 12 times too low at 100 °C and 19 times too high at 400. Its activation energy was 54% (0.44 eV) over the slope through those four, which misses the bar of 25%, and the other methods' were 46 to 68% over. The search was widened after the first comparison, in which HSE06 had a factor of 14 and 61%. The four are from one study, by way of a later paper's figure, of films rich in H whose ratio we took to be 1:1:1, and don't lie on one line: deuterium's slope up to 200 °C is 0.89 eV, and H's from 300 °C is 1.29. In crystalline ZnO, where we set no bar as measured slopes disagree, HSE06's diffusivity at 300 °C was about 85 times two measured ones, which traps may lower. Models of films' anneals and transistors' drift that were built on like calculations have missed their tests against measurements."], "members": [{"member": "cell 1, site 110", "note": "Its own metals are GaZn2.", "r²SCAN": 0.28, "HSE06": 0.28, "DD-PBE0": 0.32, "HISS": 0.36, "HSE06, relaxed": 0.29}, {"member": "cell 1, site 111", "note": "Its own metals are InGa.", "r²SCAN": 0.88, "HSE06": 0.89, "DD-PBE0": 0.92, "HISS": 0.96, "HSE06, relaxed": 0.89}, {"member": "cell 1, site 145", "note": "Its own metals are In2Ga.", "r²SCAN": 0.3, "HSE06": 0.31, "DD-PBE0": 0.32, "HISS": 0.35, "HSE06, relaxed": 0.31}, {"member": "cell 1, site 158", "note": "Its own metals are In2.", "r²SCAN": 0.71, "HSE06": 0.73, "DD-PBE0": 0.75, "HISS": 0.76, "HSE06, relaxed": 0.75}, {"member": "cell 2, site 116", "note": "Its own metals are Ga2Zn.", "r²SCAN": 0.58, "HSE06": 0.58, "DD-PBE0": 0.59, "HISS": 0.64, "HSE06, relaxed": 0.58}, {"member": "cell 2, site 153", "note": "Its own metals are GaZn2.", "r²SCAN": 0.4, "DD-PBE0": 0.44, "HISS": 0.49}, {"member": "cell 2, site 166", "note": "Its own metals are InGa.", "r²SCAN": 0.78, "DD-PBE0": 0.82, "HISS": 0.88, "HSE06, relaxed": 0.8}, {"member": "cell 2, site 81", "note": "Its own metals are In2.", "r²SCAN": 0.86, "HSE06": 0.85, "DD-PBE0": 0.86, "HISS": 0.92, "HSE06, relaxed": 0.85}, {"member": "cell 3, site 116", "note": "Its own metals are GaZn2.", "r²SCAN": 0.78, "DD-PBE0": 0.84, "HISS": 0.92, "HSE06, relaxed": 0.8}, {"member": "cell 3, site 129", "note": "Its own metals are In2Zn.", "r²SCAN": 0.75, "HSE06": 0.75, "DD-PBE0": 0.76, "HISS": 0.79, "HSE06, relaxed": 0.76}, {"member": "cell 3, site 84", "note": "Its own metals are Ga2.", "HSE06": 0.43, "DD-PBE0": 0.42, "HISS": 0.36, "HSE06, relaxed": 0.44}, {"member": "cell 3, site 93", "note": "Its own metals are Zn2.", "r²SCAN": 0.97, "HSE06": 0.93, "HISS": 0.83}, {"member": "cell 4, site 114", "note": "Its own metals are InGaZn.", "r²SCAN": 0.51, "HSE06": 0.51, "DD-PBE0": 0.52, "HISS": 0.56}, {"member": "cell 4, site 141", "note": "Its own metals are In3.", "r²SCAN": 0.53, "HSE06": 0.53, "HISS": 0.56, "HSE06, relaxed": 0.53}, {"member": "cell 4, site 86", "note": "Its own metals are Ga2Zn.", "HSE06": 0.71, "DD-PBE0": 0.76, "HISS": 0.9, "HSE06, relaxed": 0.71}, {"member": "cell 5, site 101", "note": "Its own metals are GaZn2.", "HSE06": 0.28, "DD-PBE0": 0.3, "HISS": 0.34, "HSE06, relaxed": 0.28}, {"member": "cell 5, site 152", "note": "Its own metals are In2Zn.", "r²SCAN": 0.89, "HSE06": 0.92, "DD-PBE0": 0.96, "HISS": 1.07}, {"member": "cell 5, site 166", "note": "Its own metals are GaZn2.", "r²SCAN": 1.06, "HSE06": 1.1, "DD-PBE0": 1.11, "HISS": 1.16, "HSE06, relaxed": 1.1}, {"member": "cell 5, site 99", "note": "Its own metals are In3.", "r²SCAN": 0.37, "HSE06": 0.39, "HISS": 0.49, "HSE06, relaxed": 0.38}, {"member": "cell 6, site 106", "note": "Its own metals are In2.", "r²SCAN": 1.2, "HSE06": 1.21, "DD-PBE0": 1.17, "HISS": 1.13, "HSE06, relaxed": 1.2}, {"member": "cell 6, site 156", "note": "Its own metals are In2Zn.", "r²SCAN": 0.69, "HSE06": 0.73, "DD-PBE0": 0.77, "HISS": 0.85, "HSE06, relaxed": 0.73}, {"member": "cell 6, site 164", "note": "Its own metals are In2Zn.", "r²SCAN": 0.77, "HSE06": 0.78, "DD-PBE0": 0.83, "HISS": 0.94, "HSE06, relaxed": 0.77}, {"member": "cell 6, site 78", "note": "Its own metals are InGa.", "r²SCAN": 0.54, "HSE06": 0.53, "DD-PBE0": 0.54, "HSE06, relaxed": 0.52}, {"member": "cell 7, site 120", "note": "Its own metals are InZn2.", "HSE06": 0.59, "DD-PBE0": 0.59, "HSE06, relaxed": 0.58}, {"member": "cell 7, site 136", "note": "Its own metals are InGa.", "r²SCAN": 0.28, "HSE06": 0.36, "DD-PBE0": 0.38, "HISS": 0.44, "HSE06, relaxed": 0.36}, {"member": "cell 7, site 147", "note": "Its own metals are InGaZn.", "r²SCAN": 0.76, "HSE06": 0.79, "DD-PBE0": 0.84, "HISS": 0.96, "HSE06, relaxed": 0.78}, {"member": "cell 7, site 152", "note": "Its own metals are In2.", "r²SCAN": 0.75, "HSE06": 0.7, "DD-PBE0": 0.69, "HISS": 0.69, "HSE06, relaxed": 0.71}, {"member": "cell 8, site 127", "note": "Its own metals are In3.", "r²SCAN": 1.08, "HSE06": 1.0, "DD-PBE0": 0.97, "HSE06, relaxed": 1.0}, {"member": "cell 8, site 142", "note": "Its own metals are InZn2.", "r²SCAN": 0.86, "HSE06": 0.9, "DD-PBE0": 0.96, "HISS": 1.1, "HSE06, relaxed": 0.9}, {"member": "cell 8, site 85", "note": "Its own metals are GaZn.", "HSE06": 0.73, "DD-PBE0": 0.73, "HISS": 0.78, "HSE06, relaxed": 0.75}, {"member": "cell 8, site 88", "note": "Its own metals are GaZn2.", "r²SCAN": 0.24, "HSE06": 0.28, "DD-PBE0": 0.32, "HSE06, relaxed": 0.29}]}, {"quantity": "the barrier of the lowest hop found at charge −1 (H moves among the metals), in eV", "methods_and_checks": ["Plane-wave PAW DFT, in periodic amorphous cells of about 72 metal atoms that a learned potential quenched and r²SCAN relaxed. r²SCAN found the structures, and the hybrids are single points there. DD-PBE0 has 1/ε∞ of exact exchange, and HISS is a double range-separated hybrid. \"HSE06, relaxed\" is no single point, but has each structure converged again in HSE06. At each charge DFT relaxed starting structures about the site, and for a full shell that stayed there a learned potential proposed more. The lowest form at the site was taken, which needn't be the lowest in the cell. Where hops were searched, it then settled, step by step, into any lower minimum that it reaches with its electrons kept, either over less than 0.2 eV or, if that minimum is no hop away, by a way no higher than its lowest hop. Values are for the settled form unless they say otherwise. H was searched throughout one sphere, of radius 3.5 Å about an O, so its forms lie at different places. At +1 it's a hydroxyl. At −1 it was searched as H⁻ on metal, and separately as a hydroxyl beside two electrons that metals trap within 4.2 Å of the H, and a level takes the lower of those in each method unless it says otherwise. That second search mostly began by drawing two metals together as the O between them made way. It had no learned potential, hops or settling, so how fast its form arises is unknown, and charge 0 wasn't started from it. A hop moves an O or H by over 1.5 Å to another site, or changes what an H is bonded to. It keeps any trapped electrons at every minimum and saddle on its way, and in r²SCAN has a barrier back of at least 0.15 eV. Its barrier is r²SCAN's highest saddle over the start, with no zero-point energy or correction for images. Where it has several, those within 0.1 eV of that one were tested too, and some lower ones, as where its prefactor is large. Its rate adds the waiting time over any of them that lengthens the wait by a quarter or more in some method. An untested one may still be the slowest. A rate is along that one way, and counts no time in any minimum but the start. A hop's end may fall further. A single hop may be undone, so these aren't the activation energies of diffusion. A hop is a site's lowest of its sort in r²SCAN, even where the defect would sooner ionise. A site has no value where none of that sort was converged, and may have none where its search suggests a lower one, so those that have one needn't be typical. Nor has it one in a method in which the hop is shallow, with a filled level at its start or a counted saddle over the conduction edge or within 0.3 eV of it. Against the RPA at the same structures, 36 barriers of defects with H were on average 12% lower in r²SCAN, and 7 to 8% in HSE06 and DD-PBE0, while HISS's scattered by 12%. For 24 of bare vacancies, the root mean square difference was 5% in HSE06 and DD-PBE0, 10% in r²SCAN and 14% in HISS. Converged again in cells eight times as large, in r²SCAN at the lower cutoff, 61 barriers moved by 0.10 eV (root mean square; 12% of their mean), and most where the defect rearranges the film widely. Nine more had saddles whose filled level lay over r²SCAN's conduction edge or within 0.3 eV of it, and at least four of those ionised. Even with their electrons kept at the defect, the nine fell by 25% on average (17% in HSE06 at those structures), and two by over 75%. We found no measurement of single hops in a film, or of H⁻'s, so only H⁺'s long-range diffusion was tested. For H⁺ in crystalline In₂O₃, HSE06's diffusivity at 450 °C was 6 times the measured one, within our bar of 30 times, but its activation energy was 44% (0.21 eV) too high, which misses our bar of 25%. In amorphous InGaZnO₄, HSE06's diffusivity (a geometric mean of eight cells) was off from four measured ones by a factor of 12 (from the logarithms' root mean square), within the bar of 30, being about 12 times too low at 100 °C and 19 times too high at 400. Its activation energy was 54% (0.44 eV) over the slope through those four, which misses the bar of 25%, and the other methods' were 46 to 68% over. The search was widened after the first comparison, in which HSE06 had a factor of 14 and 61%. The four are from one study, by way of a later paper's figure, of films rich in H whose ratio we took to be 1:1:1, and don't lie on one line: deuterium's slope up to 200 °C is 0.89 eV, and H's from 300 °C is 1.29. In crystalline ZnO, where we set no bar as measured slopes disagree, HSE06's diffusivity at 300 °C was about 85 times two measured ones, which traps may lower. Models of films' anneals and transistors' drift that were built on like calculations have missed their tests against measurements."], "members": [{"member": "cell 1, site 110", "note": "Its own metals are In2Zn.", "r²SCAN": 0.72, "HSE06": 0.62, "DD-PBE0": 0.6, "HSE06, relaxed": 0.63}, {"member": "cell 1, site 111", "note": "Its own metals are Ga2.", "HSE06": 0.62, "DD-PBE0": 0.61, "HISS": 0.59, "HSE06, relaxed": 0.62}, {"member": "cell 1, site 145", "note": "Its own metals are In. Its H ends on the same metals.", "r²SCAN": 0.7, "HSE06": 0.76, "DD-PBE0": 0.79, "HISS": 0.9, "HSE06, relaxed": 0.76}, {"member": "cell 1, site 158", "note": "Its own metals are InZn.", "HSE06": 0.94, "DD-PBE0": 0.94, "HISS": 1.0, "HSE06, relaxed": 0.94}, {"member": "cell 2, site 116", "note": "Its own metals are Zn2.", "HSE06": 0.31, "DD-PBE0": 0.32, "HSE06, relaxed": 0.3}, {"member": "cell 2, site 153", "note": "Its own metals are GaZn2.", "r²SCAN": 1.04, "HSE06": 1.03, "DD-PBE0": 1.05, "HISS": 1.11, "HSE06, relaxed": 1.03}, {"member": "cell 2, site 81", "note": "Its own metals are InZn.", "r²SCAN": 0.44, "HSE06": 0.44, "DD-PBE0": 0.44, "HISS": 0.49, "HSE06, relaxed": 0.43}, {"member": "cell 3, site 116", "note": "Its own metals are Zn2.", "r²SCAN": 0.9, "HSE06": 0.89, "DD-PBE0": 0.85, "HSE06, relaxed": 0.9}, {"member": "cell 3, site 129", "note": "Its own metals are GaZn.", "r²SCAN": 1.19, "HSE06": 1.35, "DD-PBE0": 1.39, "HISS": 1.61, "HSE06, relaxed": 1.32}, {"member": "cell 3, site 84", "note": "Its own metals are GaZn.", "r²SCAN": 1.19, "HSE06": 1.34, "DD-PBE0": 1.38, "HISS": 1.57, "HSE06, relaxed": 1.32}, {"member": "cell 3, site 93", "note": "Its own metals are InZn. In r²SCAN it would probably ionise first.", "r²SCAN": 1.08, "HSE06": 1.04, "DD-PBE0": 1.05, "HISS": 1.07, "HSE06, relaxed": 1.04}, {"member": "cell 4, site 114", "note": "Its own metals are Zn3.", "r²SCAN": 0.85, "DD-PBE0": 0.94, "HISS": 1.02}, {"member": "cell 4, site 130", "note": "Its own metals are Ga.", "r²SCAN": 0.87, "HSE06": 0.88, "DD-PBE0": 0.87, "HISS": 0.88, "HSE06, relaxed": 0.86}, {"member": "cell 4, site 141", "note": "Its own metals are Zn2. In r²SCAN it would probably ionise first.", "r²SCAN": 1.37, "HSE06": 1.49, "DD-PBE0": 1.54, "HISS": 1.76, "HSE06, relaxed": 1.49}, {"member": "cell 4, site 86", "note": "Its own metals are In2. In r²SCAN it would probably ionise first.", "r²SCAN": 0.99, "HSE06": 1.0, "DD-PBE0": 1.04, "HISS": 1.23, "HSE06, relaxed": 0.99}, {"member": "cell 5, site 101", "note": "Its own metals are Ga.", "r²SCAN": 1.21, "HSE06": 1.16, "DD-PBE0": 1.17, "HISS": 1.19, "HSE06, relaxed": 1.17}, {"member": "cell 5, site 152", "note": "Its own metals are In.", "r²SCAN": 0.45, "HSE06": 0.49, "DD-PBE0": 0.51, "HISS": 0.61, "HSE06, relaxed": 0.48}, {"member": "cell 5, site 99", "note": "Its own metals are GaZn.", "r²SCAN": 0.52, "HSE06": 0.49, "DD-PBE0": 0.47, "HISS": 0.44, "HSE06, relaxed": 0.49}, {"member": "cell 6, site 106", "note": "Its own metals are In2.", "r²SCAN": 0.23, "HSE06": 0.28, "DD-PBE0": 0.3, "HISS": 0.36, "HSE06, relaxed": 0.28}, {"member": "cell 6, site 156", "note": "Its own metals are InZn.", "r²SCAN": 0.85, "HSE06": 0.92, "DD-PBE0": 0.94, "HISS": 1.06, "HSE06, relaxed": 0.93}, {"member": "cell 6, site 164", "note": "Its own metals are InZn.", "r²SCAN": 0.56, "HSE06": 0.62, "HISS": 0.77, "HSE06, relaxed": 0.62}, {"member": "cell 6, site 78", "note": "Its own metals are Ga.", "r²SCAN": 0.85, "HSE06": 0.84, "DD-PBE0": 0.85, "HSE06, relaxed": 0.85}, {"member": "cell 7, site 120", "note": "Its own metals are In2.", "r²SCAN": 0.68, "HSE06": 0.72, "DD-PBE0": 0.74, "HISS": 0.85, "HSE06, relaxed": 0.73}, {"member": "cell 7, site 136", "note": "Its own metals are InZn.", "r²SCAN": 0.95, "HSE06": 0.95, "DD-PBE0": 0.94, "HISS": 0.94}, {"member": "cell 7, site 147", "note": "Its own metals are Zn2.", "HSE06": 1.06, "DD-PBE0": 1.09, "HISS": 1.19, "HSE06, relaxed": 1.06}, {"member": "cell 7, site 152", "note": "Its own metals are Zn2.", "r²SCAN": 0.73, "HSE06": 0.64, "DD-PBE0": 0.62, "HISS": 0.63, "HSE06, relaxed": 0.64}, {"member": "cell 8, site 127", "note": "Its own metals are In2.", "r²SCAN": 1.06, "HSE06": 1.13, "DD-PBE0": 1.18, "HISS": 1.31, "HSE06, relaxed": 1.13}, {"member": "cell 8, site 142", "note": "Its own metals are GaZn2.", "r²SCAN": 0.54, "HSE06": 0.58, "DD-PBE0": 0.58, "HISS": 0.58, "HSE06, relaxed": 0.59}, {"member": "cell 8, site 85", "note": "Its own metals are In2. In r²SCAN it would probably ionise first.", "r²SCAN": 1.24, "HSE06": 1.2, "DD-PBE0": 1.22, "HISS": 1.29, "HSE06, relaxed": 1.2}, {"member": "cell 8, site 88", "note": "Its own metals are In2.", "r²SCAN": 1.36, "HSE06": 1.44, "DD-PBE0": 1.47, "HISS": 1.56, "HSE06, relaxed": 1.44}]}, {"quantity": "the barrier of the lowest hop found at charge −1 (from H on metal to a hydroxyl), in eV", "methods_and_checks": ["Plane-wave PAW DFT, in periodic amorphous cells of about 72 metal atoms that a learned potential quenched and r²SCAN relaxed. r²SCAN found the structures, and the hybrids are single points there. DD-PBE0 has 1/ε∞ of exact exchange, and HISS is a double range-separated hybrid. \"HSE06, relaxed\" is no single point, but has each structure converged again in HSE06. At each charge DFT relaxed starting structures about the site, and for a full shell that stayed there a learned potential proposed more. The lowest form at the site was taken, which needn't be the lowest in the cell. Where hops were searched, it then settled, step by step, into any lower minimum that it reaches with its electrons kept, either over less than 0.2 eV or, if that minimum is no hop away, by a way no higher than its lowest hop. Values are for the settled form unless they say otherwise. H was searched throughout one sphere, of radius 3.5 Å about an O, so its forms lie at different places. At +1 it's a hydroxyl. At −1 it was searched as H⁻ on metal, and separately as a hydroxyl beside two electrons that metals trap within 4.2 Å of the H, and a level takes the lower of those in each method unless it says otherwise. That second search mostly began by drawing two metals together as the O between them made way. It had no learned potential, hops or settling, so how fast its form arises is unknown, and charge 0 wasn't started from it. A hop moves an O or H by over 1.5 Å to another site, or changes what an H is bonded to. It keeps any trapped electrons at every minimum and saddle on its way, and in r²SCAN has a barrier back of at least 0.15 eV. Its barrier is r²SCAN's highest saddle over the start, with no zero-point energy or correction for images. Where it has several, those within 0.1 eV of that one were tested too, and some lower ones, as where its prefactor is large. Its rate adds the waiting time over any of them that lengthens the wait by a quarter or more in some method. An untested one may still be the slowest. A rate is along that one way, and counts no time in any minimum but the start. A hop's end may fall further. A single hop may be undone, so these aren't the activation energies of diffusion. A hop is a site's lowest of its sort in r²SCAN, even where the defect would sooner ionise. A site has no value where none of that sort was converged, and may have none where its search suggests a lower one, so those that have one needn't be typical. Nor has it one in a method in which the hop is shallow, with a filled level at its start or a counted saddle over the conduction edge or within 0.3 eV of it. Against the RPA at the same structures, 36 barriers of defects with H were on average 12% lower in r²SCAN, and 7 to 8% in HSE06 and DD-PBE0, while HISS's scattered by 12%. For 24 of bare vacancies, the root mean square difference was 5% in HSE06 and DD-PBE0, 10% in r²SCAN and 14% in HISS. Converged again in cells eight times as large, in r²SCAN at the lower cutoff, 61 barriers moved by 0.10 eV (root mean square; 12% of their mean), and most where the defect rearranges the film widely. Nine more had saddles whose filled level lay over r²SCAN's conduction edge or within 0.3 eV of it, and at least four of those ionised. Even with their electrons kept at the defect, the nine fell by 25% on average (17% in HSE06 at those structures), and two by over 75%. We found no measurement of single hops in a film, or of H⁻'s, so only H⁺'s long-range diffusion was tested. For H⁺ in crystalline In₂O₃, HSE06's diffusivity at 450 °C was 6 times the measured one, within our bar of 30 times, but its activation energy was 44% (0.21 eV) too high, which misses our bar of 25%. In amorphous InGaZnO₄, HSE06's diffusivity (a geometric mean of eight cells) was off from four measured ones by a factor of 12 (from the logarithms' root mean square), within the bar of 30, being about 12 times too low at 100 °C and 19 times too high at 400. Its activation energy was 54% (0.44 eV) over the slope through those four, which misses the bar of 25%, and the other methods' were 46 to 68% over. The search was widened after the first comparison, in which HSE06 had a factor of 14 and 61%. The four are from one study, by way of a later paper's figure, of films rich in H whose ratio we took to be 1:1:1, and don't lie on one line: deuterium's slope up to 200 °C is 0.89 eV, and H's from 300 °C is 1.29. In crystalline ZnO, where we set no bar as measured slopes disagree, HSE06's diffusivity at 300 °C was about 85 times two measured ones, which traps may lower. Models of films' anneals and transistors' drift that were built on like calculations have missed their tests against measurements."], "members": [{"member": "cell 1, site 145", "note": "Its own metals are In.", "r²SCAN": 0.5, "HSE06": 0.6, "DD-PBE0": 0.69, "HISS": 0.9, "HSE06, relaxed": 0.62}, {"member": "cell 2, site 166", "note": "Its own metals are GaZn. In r²SCAN it would probably ionise first.", "HSE06": 1.73, "DD-PBE0": 1.8, "HISS": 1.97, "HSE06, relaxed": 1.72}, {"member": "cell 4, site 141", "note": "Its own metals are Zn2. In r²SCAN it would probably ionise first.", "r²SCAN": 1.86, "HSE06": 1.96, "DD-PBE0": 2.03, "HISS": 2.2, "HSE06, relaxed": 1.95}, {"member": "cell 5, site 101", "note": "Its own metals are Ga.", "r²SCAN": 1.14, "HSE06": 1.22, "DD-PBE0": 1.28, "HISS": 1.47, "HSE06, relaxed": 1.23}, {"member": "cell 5, site 166", "note": "Its own metals are InZn2.", "r²SCAN": 1.02, "HSE06": 1.11, "DD-PBE0": 1.18, "HISS": 1.34, "HSE06, relaxed": 1.11}, {"member": "cell 6, site 106", "note": "Its own metals are In2.", "r²SCAN": 1.03, "HSE06": 1.18, "DD-PBE0": 1.25, "HISS": 1.47, "HSE06, relaxed": 1.17}, {"member": "cell 6, site 156", "note": "Its own metals are InZn.", "r²SCAN": 1.06, "HSE06": 1.07, "DD-PBE0": 1.12, "HISS": 1.25, "HSE06, relaxed": 1.07}, {"member": "cell 6, site 164", "note": "Its own metals are InZn.", "DD-PBE0": 0.86, "HISS": 0.99}, {"member": "cell 7, site 136", "note": "Its own metals are InZn.", "r²SCAN": 1.12, "HSE06": 1.23, "DD-PBE0": 1.32, "HISS": 1.58, "HSE06, relaxed": 1.23}, {"member": "cell 7, site 152", "note": "Its own metals are Zn2.", "HSE06": 1.07, "DD-PBE0": 1.13, "HISS": 1.26, "HSE06, relaxed": 1.07}, {"member": "cell 8, site 127", "note": "Its own metals are In2.", "r²SCAN": 0.93, "HSE06": 1.02, "DD-PBE0": 1.14, "HISS": 1.41, "HSE06, relaxed": 1.02}, {"member": "cell 8, site 88", "note": "Its own metals are In2.", "HSE06": 0.97, "DD-PBE0": 1.04, "HISS": 1.24, "HSE06, relaxed": 0.97}]}]}